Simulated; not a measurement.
{"formula": "C13H12Cl2N4OPb", "space_group": "P-1", "property": "electric field gradients and quadrupole couplings", "method": {"name": "r²SCAN+rVV10", "program": "dft", "known_error": "In our tests on 74 crystals, 83 quadrupole couplings of various elements lay typically 10% from the measured ones, and within 25% four times in five, though small ones can be far off."}, "notes": ["The gradients are for atoms at rest. Vzz is the tensor's principal value of largest size. A coupling is the size of eQVzz/h, for the isotope's tabulated quadrupole moment Q (Stone, IAEA, INDC(NDS)-0833, 2021). A site's number counts its element's sites in the structure's order.", "Spin–orbit coupling is left out, which can move the gradients at and beside Pb. In our tests it moved some heavy elements' by next to nothing, and Bi's in Bi₂Se₃ by over half.", "We haven't compared a gradient at Pb with measurement, so the known error doesn't cover it.", "Our tests had no ²H, and no ¹⁴N in a molecule. Where water or a CH₃, NH₃ or NH₄ group turns, a measured coupling is an average, and can be far smaller.", "The remaining notes are on the crystal's structure and ground state.", "The gap in r²SCAN+rVV10 is typically 20 to 30% too narrow, by our tests."], "structure": {"cell": {"a": 7.893, "b": 8.552, "c": 10.853, "alpha": 101.6, "beta": 92.59, "gamma": 94.77}, "sites": [["Pb", "2i", 0.1238, 0.1587, 0.163], ["C", "2i", 0.0049, 0.7823, 0.436], ["C", "2i", 0.0629, 0.8537, 0.3387], ["C", "2i", 0.1192, 0.6955, 0.5031], ["C", "2i", 0.123, 0.5363, 0.7743], ["C", "2i", 0.1632, 0.1991, 0.5324], ["C", "2i", 0.1767, 0.3738, 0.9305], ["C", "2i", 0.1942, 0.0479, 0.6935], ["C", "2i", 0.2437, 0.4513, 0.8396], ["C", "2i", 0.2634, 0.1139, 0.5979], ["C", "2i", 0.2755, 0.6388, 0.4425], ["C", "2i", 0.4134, 0.4344, 0.8124], ["C", "2i", 0.4286, 0.2673, 0.9639], ["C", "2i", 0.4936, 0.6593, 0.1247], ["O", "2i", 0.0274, 0.461, 0.1986], ["N", "2i", 0.0335, 0.0635, 0.7237], ["N", "2i", 0.0735, 0.6736, 0.6118], ["N", "2i", 0.183, 0.5999, 0.6779], ["N", "2i", 0.2669, 0.2852, 0.9914], ["H", "2i", 0.0448, 0.3815, 0.9525], ["H", "2i", 0.1931, 0.8474, 0.311], ["H", "2i", 0.2152, 0.2511, 0.4574], ["H", "2i", 0.2499, 0.6051, 0.3407], ["H", "2i", 0.2691, 0.9808, 0.7473], ["H", "2i", 0.3114, 0.6275, 0.6738], ["H", "2i", 0.3144, 0.5342, 0.4757], ["H", "2i", 0.3825, 0.7319, 0.4651], ["H", "2i", 0.3613, 0.6753, 0.1417], ["H", "2i", 0.3939, 0.0972, 0.5752], ["H", "2i", 0.4737, 0.4939, 0.7442], ["H", "2i", 0.4974, 0.1931, 0.015], ["Cl", "2i", 0.187, 0.8778, -0.004], ["Cl", "2i", 0.4519, 0.1969, 0.2926]], "relaxed_in": "r²SCAN+rVV10", "starting_structure": "a measured one from the Crystallography Open Database"}, "values": {"sites": {"Pb": {"Vzz_1e21_V_per_m2": 6.57, "asymmetry": 0.38}, "C1": {"Vzz_1e21_V_per_m2": 2.37, "asymmetry": 0.47}, "C2": {"Vzz_1e21_V_per_m2": 2.93, "asymmetry": 0.56}, "C3": {"Vzz_1e21_V_per_m2": 2.93, "asymmetry": 0.23}, "C4": {"Vzz_1e21_V_per_m2": 3.21, "asymmetry": 0.56}, "C5": {"Vzz_1e21_V_per_m2": 3.97, "asymmetry": 0.13}, "C6": {"Vzz_1e21_V_per_m2": 3.6, "asymmetry": 0.64}, "C7": {"Vzz_1e21_V_per_m2": 3.37, "asymmetry": 0.69}, "C8": {"Vzz_1e21_V_per_m2": 2.05, "asymmetry": 0.66}, "C9": {"Vzz_1e21_V_per_m2": 2.96, "asymmetry": 0.11}, "C10": {"Vzz_1e21_V_per_m2": 1.0, "asymmetry": 0.56}, "C11": {"Vzz_1e21_V_per_m2": 3.89, "asymmetry": 0.11}, "C12": {"Vzz_1e21_V_per_m2": 3.74, "asymmetry": 0.71}, "C13": {"Vzz_1e21_V_per_m2": 2.92, "asymmetry": 0.03}, "O": {"Vzz_1e21_V_per_m2": -14.7, "asymmetry": 0.32, "isotope": "17O", "quadrupole_coupling_size_MHz": 9.11, "highest_NQR_line_MHz": 2.68}, "N1": {"Vzz_1e21_V_per_m2": -8.66, "asymmetry": 0.27, "isotope": "14N", "quadrupole_coupling_size_MHz": 4.28, "highest_NQR_line_MHz": 3.49}, "N2": {"Vzz_1e21_V_per_m2": -9.78, "asymmetry": 0.59, "isotope": "14N", "quadrupole_coupling_size_MHz": 4.83, "highest_NQR_line_MHz": 4.34}, "N3": {"Vzz_1e21_V_per_m2": -8.09, "asymmetry": 0.71, "isotope": "14N", "quadrupole_coupling_size_MHz": 4.0, "highest_NQR_line_MHz": 3.71}, "N4": {"Vzz_1e21_V_per_m2": -7.72, "asymmetry": 0.24, "isotope": "14N", "quadrupole_coupling_size_MHz": 3.81, "highest_NQR_line_MHz": 3.09}, "H1": {"Vzz_1e21_V_per_m2": 2.77, "asymmetry": 0.06, "isotope": "2H", "quadrupole_coupling_size_MHz": 0.191, "highest_NQR_line_MHz": 0.146}, "H2": {"Vzz_1e21_V_per_m2": 2.78, "asymmetry": 0.09, "isotope": "2H", "quadrupole_coupling_size_MHz": 0.192, "highest_NQR_line_MHz": 0.148}, "H3": {"Vzz_1e21_V_per_m2": 2.78, "asymmetry": 0.01, "isotope": "2H", "quadrupole_coupling_size_MHz": 0.192, "highest_NQR_line_MHz": 0.145}, "H4": {"Vzz_1e21_V_per_m2": 2.76, "asymmetry": 0.05, "isotope": "2H", "quadrupole_coupling_size_MHz": 0.191, "highest_NQR_line_MHz": 0.145}, "H5": {"Vzz_1e21_V_per_m2": 2.69, "asymmetry": 0.06, "isotope": "2H", "quadrupole_coupling_size_MHz": 0.186, "highest_NQR_line_MHz": 0.142}, "H6": {"Vzz_1e21_V_per_m2": 3.01, "asymmetry": 0.24, "isotope": "2H", "quadrupole_coupling_size_MHz": 0.208, "highest_NQR_line_MHz": 0.168}, "H7": {"Vzz_1e21_V_per_m2": 2.79, "asymmetry": 0.04, "isotope": "2H", "quadrupole_coupling_size_MHz": 0.193, "highest_NQR_line_MHz": 0.147}, "H8": {"Vzz_1e21_V_per_m2": 2.77, "asymmetry": 0.03, "isotope": "2H", "quadrupole_coupling_size_MHz": 0.191, "highest_NQR_line_MHz": 0.145}, "H9": {"Vzz_1e21_V_per_m2": 2.86, "asymmetry": 0.05, "isotope": "2H", "quadrupole_coupling_size_MHz": 0.197, "highest_NQR_line_MHz": 0.15}, "H10": {"Vzz_1e21_V_per_m2": 2.9, "asymmetry": 0.04, "isotope": "2H", "quadrupole_coupling_size_MHz": 0.2, "highest_NQR_line_MHz": 0.152}, "H11": {"Vzz_1e21_V_per_m2": 2.77, "asymmetry": 0.08, "isotope": "2H", "quadrupole_coupling_size_MHz": 0.191, "highest_NQR_line_MHz": 0.147}, "H12": {"Vzz_1e21_V_per_m2": 2.7, "asymmetry": 0.06, "isotope": "2H", "quadrupole_coupling_size_MHz": 0.187, "highest_NQR_line_MHz": 0.143}, "Cl1": {"Vzz_1e21_V_per_m2": -5.69, "asymmetry": 0.66, "Vzz_axis": "at 70° to the line to its nearest atom, an H", "isotope": "35Cl", "quadrupole_coupling_size_MHz": 11.2, "highest_NQR_line_MHz": 6.01}, "Cl2": {"Vzz_1e21_V_per_m2": 4.94, "asymmetry": 0.47, "Vzz_axis": "at 30° to the line to its nearest atom, an H", "isotope": "35Cl", "quadrupole_coupling_size_MHz": 9.76, "highest_NQR_line_MHz": 5.06}}}, "ground_state": {"method": "r²SCAN+rVV10", "program": "dft", "energy_above_hull_meV_per_atom": 222, "magnetic_order": "none"}, "notes_on_the_results": {"notes": ["By Löwdin's projections, Cl1's p orbital along the axis of Vzz holds 1.94 electrons, and the two across it 1.81 each on average; Cl2's p orbital along the axis of Vzz holds 1.79 electrons, and the two across it 1.93 each on average. These counts move charge from anions to cations, so they compare only between sites with like neighbours, and to about 0.03 electron. In our tests an imbalance of under 0.2 electron followed the gradient poorly."]}, "run_times": {"this_property": ["r²SCAN+rVV10 single point with electric field gradients (66 atoms, 60 k-points): 32 s on 16 vCPUs (AMD EPYC).", "r²SCAN+rVV10 single point (66 atoms, 60 k-points): 54 s on 16 vCPUs (AMD EPYC).", "Together these used 23 vCPU-minutes."]}}